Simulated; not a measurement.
{"formula": "PtHg4", "space_group": "Im-3m", "property": "surface energy and work function", "of": {"face": "(1 0 0)", "termination": "half a plane of Hg, with Pt at 1.57 Å beneath it as cut"}, "method": {"name": "r²SCAN on a slab", "program": "dft", "known_error": "In our r²SCAN tests, work functions were 0.2 eV too low on average and up to 0.7 (37 faces of 16 crystals), and five elements' mean surface energies within 21% of measurement; compounds' are untested."}, "notes": ["The surface stress is rough: in our test on one face of a metal, it went from 0.8 to 1.9 N/m with the mesh and the thickness.", "The cut leaves half of one plane on each side, and a face that ends in a whole plane can have very different values.", "The cut breaks 20.3 Hg–Hg (3.14 Å) and 10.1 Pt–Hg (2.72 Å) bonds per nm², for the two new faces together.", "The slab is bare and stoichiometric. A learned potential (PET-OMat) chose its cut and starting positions, from which r²SCAN relaxed it. A reconstruction may have been missed, and no other thickness was tried.", "The values leave out spin–orbit coupling."], "caution": "Some of these results are doubtful; see the notes after them.", "structure": {"cell": {"a": 6.284}, "sites": [["Pt", "2a", 0, 0, 0], ["Hg", "8c", 0.25, 0.25, 0.25]], "relaxed_in": "r²SCAN", "starting_structure": "a measured one from the Crystallography Open Database", "slab": {"atoms": 25, "thickness_A": 15.7, "surface_cell": {"a": 6.28, "b": 6.28, "gamma": 90.0}}}, "values": {"surface_energy_J_per_m2": 0.8, "work_function_eV": 4.1, "tensile_surface_stress_averaged_over_directions_N_per_m": -0.7, "outer_atoms_move_out_from_slab_middle_A": {"Hg": 0.3}}, "ground_state": {"method": "r²SCAN", "program": "dft", "energy_above_hull_meV_per_atom": 0, "magnetic_order": "none"}, "notes_on_the_results": {"notes": ["Relaxing moves Hg atoms by up to 1.4 Å, so the values are of a face that has rearranged, and may no longer end as it was cut.", "Another cut of this face gives 0.84 J/m²."]}, "run_times": {"this_property": ["The learned potential PET-OMat, first guess at the structure, which DFT may not use (5 atoms): 7 s on 4 vCPUs (AMD EPYC).", "The learned potential PET-OMat, screening and relaxations of candidate slabs, 3 runs (at most 112 atoms): from 30 s (1 face) to 3.5 min (7 faces) on 16 vCPUs, summing to 6.7 min.", "r²SCAN relaxation in a fixed cell, 4 runs (cell with vacuum): from 31 s (15 atoms, 49 k-points, 5 steps) to 3.9 min (30 atoms, 35 k-points, 9 steps) on 16 vCPUs (Intel Xeon), summing to 7.8 min.", "r²SCAN single point, 6 runs: from 24 s (10 atoms, 1,029 k-points) to 3.1 min (50 atoms, 49 k-points, cell with vacuum) on 16 vCPUs (Intel Xeon), summing to 9.2 min.", "r²SCAN single point, 2 runs (5 atoms): 53 s (1,500 k-points) and 59 s (1,701 k-points) on 4 vCPUs (Intel Xeon).", "Together these used 6.4 vCPU-hours.", "These runs were for 4 cuts of its faces together."]}}